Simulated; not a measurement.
{"formula": "NbCo2Ru", "space_group": "P4/mmm", "property": "Mössbauer parameters", "of": {"nucleus": "99Ru"}, "method": {"name": "r²SCAN", "program": "dft", "known_error": "In our tests its isomer shifts missed 11 measured ones by 0.06 mm/s on average, of a range of 1.9."}, "notes": ["The parameters are for atoms at rest. Velocities are for the γ ray of 89.4 keV. The coupling is eQVzz, for the excited level's tabulated quadrupole moment Q of +231 mb (Stone, IAEA, INDC(NDS)-0833, 2021).", "The hyperfine field rests on the calculated magnetic order, leaves out its orbital and dipolar parts, which can be as large, and isn't given as a value. In our tests on two oxides, with parallel spins, it was 0.9 and 2.9 times the measured one.", "The isomer shift is against Ru metal, from the density at the nucleus by a straight line that is fitted to the measured shifts of 11 sites. Four of those are complex ions, which we calculated in salts of our own choice. We haven't compared this nucleus's calculated couplings with measured ones.", "The gradients are those of the magnetic state, whose order, uneven filling of the orbitals or slight distortion can give a site a gradient or an asymmetry that the structure's symmetry forbids.", "The remaining notes are on the crystal's structure and ground state.", "r²SCAN puts the magnetic metals Cr, Fe and Co too low in energy beside many of their compounds, so one that has been made can seem unstable, most of all where that element is among its competing phases.", "r²SCAN can give a metal moments that are too large, or that the real one lacks, and can choose the wrong order."], "caution": "Some of these results are doubtful; see the notes after them.", "structure": {"cell": {"a": 3.776, "c": 3.686}, "sites": [["Nb", "1a", 0, 0, 0], ["Co", "2e", 0, 0.5, 0.5], ["Ru", "1c", 0.5, 0.5, 0]], "relaxed_in": "r²SCAN", "starting_structure": "a calculated one from the Alexandria database"}, "values": {"sites": {"Ru": {"isomer_shift_mm_per_s": 0.03, "quadrupole_coupling_mm_per_s": -0.1, "Vzz_1e21_V_per_m2": -1.23, "asymmetry": 0, "Vzz_axis": "along c", "contact_hyperfine_field_T": null}}}, "ground_state": {"method": "r²SCAN", "program": "dft", "energy_above_hull_meV_per_atom": 61, "magnetic_order": "antiferromagnetic"}, "notes_on_the_results": {"notes": ["At Ru, a coarser mesh of k-points changes the quadrupole coupling by 0.01 mm/s.", "At Ru the calculation gives a contact hyperfine field of zero.", "By Löwdin's projections, Ru's d orbitals hold 7.41 electrons, and dxy + dx²−y² − (dxz + dyz)/2 − dz² is +0.01, with z along the axis of Vzz. These counts move charge from anions to cations, so they compare only between sites with like neighbours, and to about 0.03 electron. A positive imbalance makes Vzz more positive, but uneven p orbitals, which aren't counted, often outweigh it."]}, "run_times": {"this_property": ["r²SCAN single point with electric field gradients, 2 runs (8 atoms, spin-polarised): 43 s (1,728 k-points) and 58 s (3,600 k-points) on 16 vCPUs (AMD EPYC).", "r²SCAN single point (8 atoms, 810 k-points, spin-polarised): 88 s on 4 vCPUs (AMD EPYC).", "Together these used 33 vCPU-minutes."]}}